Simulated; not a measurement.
{"formula": "AgCr2O6", "space_group": "P-1", "property": "relaxed structure and formation energy", "method": {"name": "r²SCAN+U (U = 1 eV on Cr)", "program": "dft", "known_error": "On oxides and halides with a U in our tests, it missed measured formation enthalpies by 0.03 eV per atom and volumes by 1% on average. Its competing phases and elements may have used one too. Put on one zero, their energies agreed within 0.13 meV per atom in nine of ten, but about one magnetic run in fifty ended in another state."}, "notes": ["A learned potential took the relaxation's first steps, and DFT finished it. No distortion of lower symmetry was looked for, except any that an order of spins or orbitals brings, so the crystal may be unstable against one.", "The hull is built from a list of measured and predicted phases of these elements, in the same method. Most of those were relaxed by a learned potential and then loosely by DFT, which in a few left the potential's cell as it was.", "The energies of the metals with a U, and of O₂, F₂ and Cl₂, each have a shift that is fitted to measured formation enthalpies.", "A label such as Cr1 counts that element's sites, in the structure's order.", "The formation energy is relative to fcc Ag, Cr's fitted energy and O₂'s fitted energy.", "Our list of phases has no other structure of this formula, so none was compared.", "r²SCAN+U can choose the wrong magnetic order, or give one to a crystal that really has none."], "caution": "Some of these results are doubtful; see the notes after them.", "structure": {"cell": {"a": 5.581, "b": 7.108, "c": 7.19, "alpha": 83.53, "beta": 76.65, "gamma": 76.24}, "sites": [["Ag", "2i", 0.2455, 0.0983, 0.4012], ["Cr", "2i", 0.2296, 0.1944, 0.8879], ["Cr", "2i", 0.2743, 0.6129, 0.2838], ["O", "2i", 0.0456, 0.628, 0.1578], ["O", "2i", 0.1739, 0.7743, 0.4407], ["O", "2i", 0.18, 0.0949, 0.1018], ["O", "2i", 0.325, 0.4013, 0.39], ["O", "2i", 0.3297, 0.0523, 0.7113], ["O", "2i", 0.4549, 0.3458, 0.8636]], "relaxed_in": "r²SCAN+U (U = 1 eV on Cr)", "before_relaxation": {"source": "a calculated one from the Alexandria database", "space_group": "P-1", "cell": {"a": 5.708, "b": 7.351, "c": 7.355, "alpha": 84.58, "beta": 76.78, "gamma": 76.26}, "sites": [["Ag", "2i", 0.2476, 0.106, 0.397], ["Cr", "2i", 0.2363, 0.1947, 0.8838], ["Cr", "2i", 0.2698, 0.6185, 0.2826], ["O", "2i", 0.0497, 0.6391, 0.1508], ["O", "2i", 0.1684, 0.7804, 0.4379], ["O", "2i", 0.1999, 0.0987, 0.0962], ["O", "2i", 0.3058, 0.412, 0.3875], ["O", "2i", 0.3335, 0.0556, 0.7042], ["O", "2i", 0.4515, 0.3526, 0.8538]]}}, "values": {"formation_energy_eV_per_atom": -1.413, "energy_above_hull_meV_per_atom": 77, "band_gap_eV": 0.59, "gap_is_direct": false, "least_direct_gap_eV": 0.69, "density_g_per_cm3": 3.8, "volume_Å3_per_atom": 14.95, "magnetic_order": "ferromagnetic", "kind_of_order_is_decided_in_this_method": false, "net_moment_μB_per_formula_unit": 1.0, "dimensions_of_bonding": 3, "is_polar": false, "nearest_neighbours_Å": {"Cr–O": 1.6, "Ag–O": 2.27}, "neighbours": {"Ag": "6 O at 2.27 to 2.40 Å [AgO₆ octahedron, angles 84 to 101°]", "Cr1": "4 O (1 at 1.61, 1 at 1.62 and 2 at 1.81 Å) [CrO₄ tetrahedron, uneven bonds, angles 101 to 118°]", "Cr2": "4 O at 1.60 to 1.71 Å [CrO₄ tetrahedron]", "O1 and O6": "2 Cr at 1.70 to 1.81 Å (137 to 140° apart)", "O2 and O5": "1 Cr at 1.61 to 1.62 Å and 2 Ag at 2.35 to 2.40 Å", "O3 and O4": "1 Cr at 1.60 to 1.61 Å and 1 Ag at 2.27 to 2.29 Å (Cr–O–Ag 143 to 144°)"}, "shortest_distances_of_other_pairs_Å": {"Cr–Cr": 3.27, "Ag–Ag": 3.32, "Ag–Cr": 3.53}, "lowest_mixture_of_other_formulas": [{"formula": "AgCr3O8", "space_group": "C2/m", "share_of_atoms": 0.667, "formation_energy_eV_per_atom": -1.646, "structure_is_from": "the Materials Project"}, {"formula": "Ag2Cr2O7", "space_group": "P-1", "share_of_atoms": 0.306, "formation_energy_eV_per_atom": -1.287, "structure_is_from": "the Materials Project"}, {"formula": "O2", "share_of_atoms": 0.028}], "energy_above_that_mixture_meV_per_atom": 77}, "notes_on_the_results": {"notes": ["Through its 6 O, Ag shares edges with 2 Ag, and corners with 6 Cr. Through its 4 O, each Cr shares corners with 3 Ag and 2 Cr (Cr–O–Cr 137 to 140°).", "The magnetic order is undecided, since the lowest states are too close to rank with confidence.", "The gap depends on the order: in r²SCAN+U and on the same k-points, another state, with opposed spins and no net moment, has a gap that is 0.11 eV wider.", "Occupations of the d shells' natural orbitals, out of 1 for each spin, with U = 1 eV on Cr: Cr1, majority 0.92, 0.48, 0.45, 0.44, 0.34 and minority 0.39, 0.38, 0.35, 0.30, 0.23; Cr2, majority 0.48, 0.46, 0.44, 0.43, 0.40 and minority 0.44 × 2, 0.43, 0.41, 0.39.", "The electrons with a U may settle in several states, and this is the lowest that a search found in this cell.", "The band gap is indirect, from a point near k = (−0.28, 0.22, 0.02) to a point near k = (0.17, 0.23, −0.34). Both edges of the gap belong to the majority spin. The least direct gap within one spin lies at a point near k = (0.32, 0.36, −0.04). Here k is in the reciprocal axes of the conventional cell.", "In our tests on oxides of tetravalent or pentavalent Cr, so narrow a gap in r²SCAN with a U was typically a quarter of HSE06's. So it may be several times too narrow, though the only one that we could set against measurement was too wide."]}, "run_times": {"relaxation_and_ground_state": ["The learned potential PET-OMat, first guess at the structure, which DFT may not use (18 atoms): 8 s on 4 vCPUs (AMD EPYC).", "r²SCAN+U single point, 29 runs: from 9 s (18 atoms, 80 k-points, light settings) to 2.1 min (72 atoms, 60 k-points, spin-polarised) on 16 vCPUs (AMD EPYC), summing to 16 min.", "r²SCAN+U single point, 2 runs (18 atoms, 24 k-points, spin-polarised, light settings): 12 to 15 s each on 4 vCPUs (AMD EPYC).", "r²SCAN+U search for the lowest filling of the orbitals, 2 runs (18 atoms, 12 k-points, spin-polarised, light settings): 17 to 84 s each on 4 vCPUs (AMD EPYC).", "r²SCAN+U relaxation, 4 runs (18 atoms): from 33 s (80 k-points, 11 steps) to 65 s (80 k-points, spin-polarised, 12 steps) on 16 vCPUs (AMD EPYC), summing to 3.0 min.", "r²SCAN+U single point with band energies, 3 runs (18 atoms, 240 k-points, spin-polarised): from 37 s (bands at 15 k-points) to 65 s (bands at 277 k-points) on 16 vCPUs (AMD EPYC), summing to 2.4 min.", "Together these used 5.9 vCPU-hours."]}}